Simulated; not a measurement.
{"formula": "CsNaCoBr4", "space_group": "P2_1/m", "property": "altermagnetism and spin splitting", "method": {"name": "r²SCAN+U+rVV10 (U = 2.3 eV on Co)", "program": "dft", "known_error": "Its classing of a given order agreed with a second analysis for all 137 antiferromagnets in our tests, so it is as sure as the calculated order and structure."}, "notes": ["These values belong to the calculated collinear order, which may well not be the real one, and another order would have others.", "In the calculated order, spins are opposed in half of the Co–Co pairs at 5.67 Å and in half at 6.28 Å. The real crystal's pattern can be another.", "The remaining notes are on the crystal's structure and ground state.", "In our tests on five chlorides and bromides, the gap in r²SCAN with a U was up to 1.5 eV too narrow.", "r²SCAN+U+rVV10 can choose the wrong magnetic order, or give one to a crystal that really has none."], "values": {"is_altermagnet": false, "largest_spin_moment_within_a_sphere_μB": 2.58}, "structure": {"cell": {"a": 6.792, "b": 7.395, "c": 9.618, "beta": 109.51}, "sites": [["Cs", "2e", 0.2498, 0.25, 0.4368], ["Na", "2e", 0.2835, 0.25, 0.9511], ["Co", "2e", 0.7063, 0.25, 0.8232], ["Br", "2e", 0.8801, 0.25, 0.6409], ["Br", "2e", 0.9483, 0.25, 0.0687], ["Br", "4f", 0.4713, -0.0047, 0.7854]], "relaxed_in": "r²SCAN+U+rVV10 (U = 2.3 eV on Co)", "starting_structure": "a calculated one from the Alexandria database"}, "ground_state": {"method": "r²SCAN+U+rVV10", "program": "dft", "energy_above_hull_meV_per_atom": 36, "magnetic_order": "antiferromagnetic"}, "notes_on_the_results": {"notes": ["It isn't an altermagnet, since a translation takes one spin's atoms to the other's, which makes the two spins' bands the same at every k-point. None of the orders that were searched is one."]}}